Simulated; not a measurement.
{"formula": "VS2", "space_group": "P6_3/mmc", "property": "electric field gradients and quadrupole couplings", "method": {"name": "r²SCAN+rVV10", "program": "dft", "known_error": "In our tests on 74 crystals, none a known magnet or with a U, 83 quadrupole couplings lay typically 10% from the measured ones, but small ones can be far off, and in four salts with nearly degenerate d orbitals Fe's Mössbauer splittings were mostly 1.6 to 3 times too large."}, "notes": ["The gradients are for atoms at rest. Vzz is the tensor's principal value of largest size. A coupling is the size of eQVzz/h, for the isotope's tabulated quadrupole moment Q (Stone, IAEA, INDC(NDS)-0833, 2021).", "The gradients are those of the magnetic state, whose order, uneven filling of the orbitals or slight distortion can give a site a gradient or an asymmetry that the structure's symmetry forbids. Where it makes a site's atoms differ, the largest is given. An NQR line leaves out the hyperfine field of that order, which would split it.", "The remaining notes are on the crystal's structure and ground state.", "r²SCAN+rVV10 can choose the wrong magnetic order, or give one to a crystal that really has none."], "caution": "The crystal's structure or ground state is in some doubt; see the notes after the results.", "values": {"sites": {"V": {"Vzz_1e21_V_per_m2": -5.94, "asymmetry": 0.0, "Vzz_axis": "along c", "isotope": "51V", "quadrupole_coupling_size_MHz": 7.47, "highest_NQR_line_MHz": 1.6}, "S": {"Vzz_1e21_V_per_m2": -5.15, "asymmetry": 0.0, "isotope": "33S", "quadrupole_coupling_size_MHz": 8.65, "highest_NQR_line_MHz": 4.32}}}, "structure": {"cell": {"a": 3.177, "c": 12.077}, "sites": [["V", "2b", 0, 0, 0.25], ["S", "4f", "1/3", "2/3", 0.1275]], "relaxed_in": "r²SCAN+rVV10", "starting_structure": "a guess, made by putting other elements into a known structure and scaling its cell"}, "ground_state": {"method": "r²SCAN+rVV10", "program": "dft", "energy_above_hull_meV_per_atom": 14, "magnetic_order": "antiferromagnetic"}, "notes_on_the_results": {"notes": ["By Löwdin's projections, V's d orbitals hold 3.79 electrons, and dxy + dx²−y² − (dxz + dyz)/2 − dz² is −0.11, with z along the axis of Vzz. These counts move charge from anions to cations, so they compare only between sites with like neighbours, and to about 0.03 electron. A positive imbalance makes Vzz more positive, but uneven p orbitals, which aren't counted, often outweigh it.", "The remaining notes are on the crystal's structure and ground state.", "Calculated moments can open a gap as narrow as this crystal's in one that is really a metal, as r²SCAN's do in TaSe₂, though a real gap may also be wider."]}, "run_times": {"this_property": ["r²SCAN+rVV10 single point with electric field gradients (6 atoms, 1,024 k-points, spin-polarised): 72 s on 4 vCPUs (Intel Xeon).", "r²SCAN+rVV10 single point (6 atoms, 1,024 k-points, spin-polarised): 67 s on 4 vCPUs (Intel Xeon).", "Together these used 9.3 vCPU-minutes."]}}